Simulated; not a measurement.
{"subject": "Segregation of Al to the coincidence interface of Ru(0001) with Si-terminated 3C-SiC(111)", "series": ["Guests at the coincidence interface of Ru(0001) with Si-terminated 3C-SiC(111), in which the guest changes", "Al at the interfaces of Ru (hcp), in which the other material or the faces that meet changes"], "method": "Plane-wave PAW r²SCAN, at a cutoff of 450 eV, with no spin–orbit coupling, zero-point energy or entropy. The periodic cell has 156 sites and one guest for every 0.76 nm² of the interface, 9.4 Å from its images. Its size is fixed, and its second interface, whose atoms are held, is 14.8 Å away across the Ru. The learned potential PET-MAD proposed forms at the interface from 19 starts. r²SCAN relaxed 4 of those forms, mostly the likeliest to be lowest. The perfect crystal, in a cell of 96 sites, was searched likewise. The starts had the guest both on sites and in holes, and an atom that it replaces goes to the perfect crystal. A guest beside a vacancy wasn't tried, and a large one may lie lower there. Nor was it tried on the sites of the SiC or inside that, where it may lie lower. Relaxations ran to 0.015 eV/Å, looser than the program's default, on 6 k-points with a Gaussian smearing of 0.25 eV. Each energy is a single point on 31 k-points, at a smearing of 0.15 eV, with a search for lower electronic states, extrapolated to no smearing. In those the program solves a few k-points and interpolates to the rest, which isn't its default, and the search's trials take a coarser mesh. The other cells' meshes are about as dense. The other methods are such single points on r²SCAN's lowest structures, scaled to their own volume of Ru: PBEsol (390 eV, lengths × 0.9954) and RPBE (390 eV, lengths × 1.0116). Neighbours are an element's atoms up to 1.25 times as far as its nearest. A segregation energy is a form's energy less that of the guest's lowest form in the perfect crystal, so a negative one means that the interface binds it. Whether the guest would dissolve or precipitate isn't tested.", "known_errors": "In our tests on 6 cases at interfaces, twice the area moved the lowest segregation energy by 0.04 eV on average (8% of the mean size, and at most 0.11 eV), and the change in the work of separation by 0.07 eV on average (8% of the mean size, and at most 0.18 eV). Harder searches on other potentials found a form over 0.05 eV lower, in the bulk or at the interface, in none of 20 random cases, and on the faces in 4 of 20. None of those tests had a compound wire or SiO2. ", "lab_check": "Too few measurements could be compared to pass or fail our segregation energies at interfaces. Against the only one, a loosely measured enthalpy at Al's interface with Al₂O₃, r²SCAN bound the guest too weakly, by 57% of the measured size.", "clean_interface": {"method": "r²SCAN", "surface_cells_of_wire_and_partner": [4, 3], "angle_between_their_shortest_lattice_vectors_deg": 30.0, "wire_strain_percent": 0, "partner_principal_strains_percent": [1.4, 1.4], "wire_thickness_A": 14.8, "partner_thickness_A": 10.3, "wire_atoms_in_a_full_layer": 12, "wire_atoms_added_at_the_interface": 0, "wires_outer_layers": [{"atoms": 12, "spacing_from_the_partners_first_layer_A": 2.27}], "pairs_across_the_interface": {"Ru-C": {"shortest_A": 2.71}, "Ru-Si": {"shortest_A": 2.44, "within_3.08_A": {"pairs_per_nm2": 23.7, "mean_A": 2.65}}}, "work_of_separation_J_m2": 4.11, "work_of_parting_one_layer_within_the_wire_J_m2": 5.15, "found_by": "learned potentials' searches over translations and the number of the wire's atoms, with the lowest forms relaxed in r²SCAN. The orientation and termination were chosen, and the interface was kept sharp."}, "in_the_perfect_crystal": [{"form": "in place of Ru", "r²SCAN": {"site_without_the_guest": {"neighbours": "12 Ru at a mean 2.67 Å", "Voronoi_volume_A3": 13.5}, "guest_to_neighbours_A": {"Ru": [2.67, 2.67, 2.67, 2.67, 2.67, 2.67, 2.72, 2.72, 2.72, 2.72, 2.72, 2.72]}, "guest_Voronoi_volume_A3": 13.8, "largest_move_of_the_host_A": 0.03, "guest_Bader_charge_e": 2.05}}], "at_the_interface": [{"form": "in place of Ru, 1.0 Å from the plane (the roomiest site)", "such_places_per_nm2": 3.95, "r²SCAN": {"site_without_the_guest": {"neighbours": "9 Ru at a mean 2.70 Å, 1 C at a mean 2.71 Å and 3 Si at a mean 2.86 Å", "Voronoi_volume_A3": 14.3}, "guest_to_neighbours_A": {"Ru": [2.61, 2.61, 2.61, 2.73, 2.73, 2.73, 2.77, 2.77, 2.77], "C": [2.79], "Si": [2.9, 2.9, 2.9]}, "guest_Voronoi_volume_A3": 14.5, "largest_move_of_the_host_A": 0.09, "guest_Bader_charge_e": 1.99}}, {"form": "in place of Ru, 1.2 Å from the plane", "such_places_per_nm2": 11.84, "r²SCAN": {"site_without_the_guest": {"neighbours": "1 Si at a mean 2.44 Å and 9 Ru at a mean 2.67 Å", "Voronoi_volume_A3": 14.2}, "guest_to_neighbours_A": {"Ru": [2.59, 2.59, 2.6, 2.63, 2.68, 2.71, 2.73, 2.76, 2.78], "Si": [2.65], "C": [3.41, 3.42, 3.93, 4.06]}, "guest_Voronoi_volume_A3": 14.7, "largest_move_of_the_host_A": 0.33, "guest_Bader_charge_e": 1.89}}, {"form": "in place of Ru, 3.2 Å from the plane (the tightest site)", "such_places_per_nm2": 3.95, "r²SCAN": {"site_without_the_guest": {"neighbours": "12 Ru at a mean 2.66 Å", "Voronoi_volume_A3": 13.2}, "guest_to_neighbours_A": {"Ru": [2.61, 2.61, 2.61, 2.61, 2.61, 2.62, 2.69, 2.69, 2.69, 2.72, 2.73, 2.73]}, "guest_Voronoi_volume_A3": 13.3, "largest_move_of_the_host_A": 0.06, "guest_Bader_charge_e": 2.12}}, {"form": "in place of Ru, 3.2 Å from the plane", "such_places_per_nm2": 11.84, "r²SCAN": {"site_without_the_guest": {"neighbours": "12 Ru at a mean 2.66 Å", "Voronoi_volume_A3": 13.4}, "guest_to_neighbours_A": {"Ru": [2.55, 2.62, 2.64, 2.66, 2.66, 2.67, 2.67, 2.68, 2.72, 2.75, 2.75, 2.81]}, "guest_Voronoi_volume_A3": 13.6, "largest_move_of_the_host_A": 0.13, "guest_Bader_charge_e": 2.09}}], "cohesion": {"method": "The cell is parted between its two materials by 13 Å of vacuum, with a dipole correction, and relaxed. The change in the work of separation is the guest's energy on the faces less that in its lowest form at the interface (Rice and Wang's measure), so a positive one strengthens it and a negative one embrittles it. This is ideal brittle parting, with no plasticity, and it matters only as far as the guest gathers there. r²SCAN relaxed 3 of the potential's forms on the faces. The two materials stay joined at the cell's second interface.", "lab_check": "This sort missed its lab check, of the sign of a guest's effect on adhesion. With the guest in the lowest form that counted on either face, r²SCAN (in some cases r²SCAN+rVV10) had the right sign in 12 of 13 cases where it lowers a measured adhesion, and in 6 of 11 where it raises one (3 of 11 before we found values on oxides' faces unsound, and stopped counting them). With the guest kept on the wire's face those were 9 of 13 and 9 of 11. Most of the measurements are loose, and a bare face can be far more reactive than a real one.", "doubts": ["Some of these results are doubtful; see the notes after them."], "with_the_guest_on_the_face_of_the_wire": {"form": "in place of Ru, 0.1 Å beyond the outermost plane of the face of Ru", "r²SCAN": {"site_without_the_guest": {"neighbours": "9 Ru at a mean 2.66 Å"}, "guest_to_neighbours_A": {"Ru": [2.73, 2.73, 2.73, 2.73, 2.74, 2.74, 2.74, 2.74, 2.74]}, "largest_move_of_the_host_A": 0.04, "guest_Bader_charge_e": 1.49, "change_in_work_function_eV": -0.02, "segregation_energy_eV": -1.05}, "change_in_work_of_separation_eV_per_guest": {"r²SCAN": -0.45, "PBEsol": -0.57, "RPBE": -0.36}, "at_this_coverage": {"r²SCAN": {"J_m2": -0.09, "percent_of_the_clean_work": -2.3}}, "agreement": "The methods agree on the sign. In r²SCAN, PBEsol and RPBE it lowers the work of separation of the interface. They span 0.21 eV, or 37% of the largest."}, "with_the_guest_on_the_face_of_the_other_material": {"form": "added, 1.7 Å beyond the outermost plane of the face of SiC", "r²SCAN": {"guest_to_neighbours_A": {"C": [2.38], "Si": [2.44, 2.44, 2.45]}, "largest_move_of_the_host_A": 0.1, "guest_Bader_charge_e": 1.32, "change_in_work_function_eV": -0.42}, "change_in_work_of_separation_eV_per_guest": {"r²SCAN": 0.03, "PBEsol": -0.4, "RPBE": -0.18}, "at_this_coverage": {"r²SCAN": {"J_m2": 0.01, "percent_of_the_clean_work": 0.2}}}, "notes_on_the_results": {"doubts": ["A form on the SiC that relaxed about 0.1 eV lower than the one given there isn't counted, since in it the guest has sunk into the other material, or displaced one of its atoms.", "In r²SCAN, PBEsol and RPBE, on the faces, the cell without the guest is magnetic, and the guest can change its moments."]}}, "structure": {"about": "The lowest form at the interface, relaxed in r²SCAN, in Å, from the guest outwards. The interface is normal to z.", "cell": [[8.113, 4.684, 0.0], [-8.113, 4.684, 0.0], [0.0, 0.0, 25.065]], "atoms": "Al 0.00 0.00 0.00; Ru -1.31 2.25 -0.09; Ru -1.30 -2.26 -0.09; Ru 2.61 0.01 -0.09; Ru 0.00 -1.55 -2.24; Ru -1.34 0.78 -2.25; Ru 1.35 0.78 -2.25; Ru 1.37 -2.40 -0.12; Ru -2.77 0.02 -0.12; Ru 1.40 2.39 -0.12; C 0.00 0.00 2.79; Si -0.93 1.61 2.23; Si 1.86 -0.01 2.23; Si -0.93 -1.61 2.23; Ru -2.68 -1.56 -2.17; Ru 2.70 -1.54 -2.17; Ru -0.01 3.11 -2.17; Si 1.77 3.07 2.20; Si -3.55 -0.01 2.20; Si 1.78 -3.08 2.20; C -2.71 1.56 2.91; C 2.71 1.56 2.91; C 0.00 3.12 2.92; C 0.00 -3.13 2.91; C -2.71 -1.56 2.92; C 2.71 -1.57 2.92; Ru 0.00 0.00 -4.31; Ru 4.07 -2.30 -0.11; Ru 4.07 0.79 -2.17; Ru -4.06 0.78 -2.18; Ru 4.09 2.31 -0.11; Si 0.00 0.00 4.72; Ru -1.36 -2.35 -4.30; Ru 1.36 -2.34 -4.31; Ru -2.71 0.00 -4.31; Ru -1.36 2.36 -4.30; Ru 2.72 0.00 -4.31; Ru 1.35 2.35 -4.31; Si 4.47 -1.61 2.20; Si 4.48 1.61 2.20; Ru -5.41 0.00 -0.02; Ru 5.41 0.00 0.02; C -1.79 0.00 5.37; C 0.90 1.55 5.37; C 0.90 -1.55 5.37; Si -2.71 1.56 4.77; Si 2.71 1.56 4.77; Si 0.00 3.12 4.77; Si 0.00 -3.13 4.77; Si -2.70 -1.56 4.77; Si 2.70 -1.57 4.77; Ru 5.40 -1.55 -2.17; Ru -5.40 -1.55 -2.18; C 5.41 0.00 2.74; C -5.41 0.00 2.75; Ru -4.06 -2.34 -4.28; Ru -4.06 2.34 -4.28; C -1.81 3.13 5.37; C 3.62 0.00 5.37; C -1.81 -3.14 5.37; Ru 0.00 -1.57 -6.44; Ru 1.36 0.79 -6.44; Ru -1.36 0.79 -6.44; Ru 5.41 0.00 -4.28; Ru -5.41 0.00 -4.29; Ru -2.70 -1.56 -6.42; Ru 2.71 -1.56 -6.42; Ru 0.00 3.12 -6.42; Ru 6.76 0.77 -2.17; Ru -6.75 0.78 -2.18; Si -5.41 0.00 4.71; Si 5.41 0.00 4.71; C -4.51 1.55 5.37; C -4.51 -1.55 5.37; Si -1.79 0.00 7.26; Si 0.90 1.55 7.26; Si 0.90 -1.56 7.26; Si 7.27 -0.01 2.21; Ru 1.35 -3.90 -6.44; Ru -4.06 0.78 -6.44; Ru 4.06 0.78 -6.44; Ru 8.07 -0.01 -0.11; C -0.91 1.58 7.87; C -0.91 -1.58 7.87; C 1.82 0.00 7.87; Si -1.81 3.13 7.25; Si -1.81 -3.13 7.25; Si 3.62 0.00 7.25; Ru 0.00 0.00 -8.55; Ru 5.41 -1.56 -6.44; Ru -5.41 -1.56 -6.44; C -3.59 0.00 7.87; C 1.79 3.11 7.87; C 1.80 -3.11 7.87; Si -4.51 1.55 7.26; Si -4.51 -1.55 7.26; C -7.19 0.00 5.37; Ru -1.35 2.34 -8.58; Ru -1.35 -2.34 -8.58; Ru 2.70 0.00 -8.58; Ru 1.36 -2.34 -8.58; Ru -2.70 0.00 -8.58; Ru 1.35 2.34 -8.58; Ru -8.11 0.00 -4.28; C 4.50 -1.58 7.87; C 4.50 1.58 7.87; Ru 6.76 0.78 -6.44; Ru -4.05 -2.34 -8.58; Ru 0.00 4.68 -8.58; Ru 4.06 -2.34 -8.58; Si -0.89 -1.55 9.77; Si -0.90 1.55 9.77; Si 1.79 0.00 9.77; Ru -5.41 0.00 -8.57; Ru 5.41 0.00 -8.57; Si -7.20 0.00 7.26; C 0.00 0.00 10.24; Si -3.61 0.00 9.77; Si 1.81 3.13 9.77; Si 1.81 -3.13 9.77; C 7.23 0.00 7.87; Ru 0.00 -1.57 -10.71; Ru -1.36 0.78 -10.71; Ru 1.36 0.79 -10.71; Si 4.51 1.55 9.77; Si 4.52 -1.55 9.77; C -2.70 1.56 10.42; C 0.00 -3.12 10.42; C 2.71 1.56 10.42; C -2.70 -1.56 10.45; C 0.00 3.12 10.45; C 2.71 -1.56 10.45; Ru -2.70 -1.56 -10.70; Ru 0.00 3.12 -10.70; Ru 2.71 -1.56 -10.70; Ru -2.70 3.11 -10.70; Ru -1.34 -3.89 -10.70; Ru -4.05 0.79 -10.70; Ru 4.05 0.78 -10.70; Ru 1.34 -3.90 -10.70; Ru 2.71 3.11 -10.70; C -5.41 0.00 10.24; C 5.41 0.00 10.24; Si 7.20 0.00 9.77; Ru 0.00 0.00 12.33; Ru -1.35 2.34 12.28; Ru -1.35 -2.34 12.28; Ru 2.70 0.00 12.28; Ru -2.71 0.00 12.28; Ru 1.35 -2.35 12.28; Ru 1.36 2.35 12.28; Ru -4.05 2.35 12.28; Ru 0.00 -4.68 12.28; Ru 4.06 2.34 12.28; Ru -5.41 0.00 12.33; Ru 5.41 0.00 12.33"}, "run_times": ["relaxations with the learned potential PET-MAD, which propose the guest's sites, 3 runs (96 to 156 atoms): 134 to 295 s each on 16 vCPUs (AMD EPYC).", "r²SCAN relaxation, 9 runs (96 to 156 atoms): 79 to 848 s each on 8 vCPUs (AMD EPYC, Intel Xeon).", "r²SCAN single point, with a search for lower electronic states, in the DFT code, 2 runs (96 atoms): 659 to 691 s each on 8 vCPUs (AMD EPYC).", "PBEsol stresses of the perfect crystal, for its lattice, in the DFT code (2 atoms): 13 s on 16 vCPUs (AMD EPYC).", "PBEsol single point, with a search for lower electronic states, in the DFT code, 2 runs (96 atoms): 377 to 519 s each on 8 vCPUs (AMD EPYC, Intel Xeon).", "RPBE stresses of the perfect crystal, for its lattice, in the DFT code (2 atoms): 13 s on 16 vCPUs (AMD EPYC).", "RPBE single point, with a search for lower electronic states, in the DFT code, 2 runs (96 atoms): 478 to 1,434 s each on 8 vCPUs (AMD EPYC, Intel Xeon).", "r²SCAN single point, with a search for lower electronic states, in the DFT code, 5 runs (156 atoms): 558 to 1,870 s each on 16 vCPUs (AMD EPYC, Intel Xeon).", "PBEsol single point, with a search for lower electronic states, in the DFT code, 2 runs (156 atoms): 613 to 629 s each on 16 vCPUs (AMD EPYC 9755, Intel Xeon).", "RPBE single point, with a search for lower electronic states, in the DFT code, 2 runs (156 atoms): 423 to 522 s each on 16 vCPUs (AMD EPYC).", "r²SCAN relaxation (156 atoms): 30 s on one H200.", "r²SCAN relaxation, 3 runs (156 to 157 atoms): 600 to 995 s each on 16 vCPUs (AMD EPYC, Intel Xeon).", "r²SCAN relaxation (156 atoms): 27 s on one H100.", "r²SCAN single point, with a search for lower electronic states, in the DFT code (156 atoms): 143 s on one H200.", "r²SCAN single point, with a search for lower electronic states, in the DFT code, 2 runs (156 to 157 atoms): 76 to 100 s each on one H100.", "PBEsol single point, with a search for lower electronic states, in the DFT code, 2 runs (156 to 157 atoms): 57 to 87 s each on one H100.", "PBEsol single point, with a search for lower electronic states, in the DFT code (156 atoms): 67 s on one H200.", "RPBE single point, with a search for lower electronic states, in the DFT code, 2 runs (156 to 157 atoms): 55 to 72 s each on one H100.", "RPBE single point, with a search for lower electronic states, in the DFT code (156 atoms): 71 s on one H200."]}